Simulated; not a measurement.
{"formula": "NaAgPbBr4", "space_group": "Imma", "property": "Bader charges", "method": {"name": "r²SCAN+rVV10, with Bader's analysis of the density", "program": "our DFT code", "known_error": "In our tests on over 100 crystals, our DFT code's and VASP's mean charges of an element differed by 0.01 e in the median, and by about 0.3 e at most, in perchlorates, where our DFT code's match a calculation with all the electrons."}, "notes": ["A Bader charge is not an oxidation state: in a salt it's usually smaller, and in an alloy it also counts how the atoms share the space.", "Our own script averages the atoms' charges, and gives any maximum of the density on a bond between two like atoms of a non-metal or metalloid to those atoms.", "The values leave out spin–orbit coupling.", "The remaining notes are on the crystal's structure and ground state.", "r²SCAN+rVV10 puts Cu's and Ag's filled d levels too high, so such a compound's gap is typically 1 to 2 eV too narrow, and can close.", "With spin–orbit coupling a gap in r²SCAN+rVV10 is usually too narrow, so it needn't be nearer the real one than the gap without."], "values": {"mean_charges_e": {"Na": 0.87, "Ag": 0.52, "Pb": 1.19, "Br": -0.64}, "mean_basin_volumes_Å3": {"Na": 9.4, "Ag": 25.4, "Pb": 25.2, "Br": 39.4}}, "structure": {"cell": {"a": 8.383, "b": 8.813, "c": 11.844}, "sites": [["Na", "4c", 0.25, 0.25, 0.25], ["Ag", "4e", 0, 0.25, 0.6526], ["Pb", "4a", 0, 0, 0], ["Br", "8h", 0, 0.0207, 0.2532], ["Br", "8i", 0.2496, 0.25, -0.0004]], "relaxed_in": "r²SCAN+rVV10", "starting_structure": "a calculated one from the Alexandria database"}, "ground_state": {"method": "r²SCAN+rVV10", "program": "our DFT code", "energy_above_hull_meV_per_atom": 42, "magnetic_order": "none"}, "run_times": {"this_property": ["Our DFT code, r²SCAN+rVV10 single point with Bader charges (14 atoms, 108 k-points): 11 s on 16 vCPUs (AMD EPYC)."]}}